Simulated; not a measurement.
{"formula": "IrGe13Si17P", "space_group": "Pm", "property": "Bader charges", "method": {"name": "r²SCAN, with Bader's analysis of the density", "program": "our DFT code", "known_error": "In our tests on over 100 crystals, our DFT code's and VASP's mean charges of an element differed by 0.01 e in the median, and by about 0.3 e at most, in perchlorates, where our DFT code's match a calculation with all the electrons."}, "notes": ["Sites are numbered by element in the order of the structure's list, and are given only where an element's atoms differ by 0.05 e or more.", "A Bader charge is not an oxidation state: in a salt it's usually smaller, and in an alloy it also counts how the atoms share the space.", "Our own script averages the atoms' charges, and gives any maximum of the density on a bond between two like atoms of a non-metal or metalloid to those atoms.", "Electrons between the atoms, as in an electride, count as an atom's unless the density has a maximum there.", "The values leave out spin–orbit coupling."], "values": {"mean_charges_e": {"Ir": -1.65, "Ge": -0.18, "Si": 0.28, "P": -0.76}, "charges_of_unlike_sites_e": {"Ge1": -0.19, "Ge2": -0.09, "Ge3": -0.09, "Ge4": -0.07, "Ge5": -0.28, "Ge6": -0.29, "Ge7": -0.29, "Ge8": -0.35, "Ge9": -0.28, "Ge10": 0.12, "Ge11": -0.19, "Ge12": -0.19, "Ge13": -0.1, "Si1": 0.07, "Si2": 0.1, "Si3": 0.08, "Si4": 0.54, "Si5": 0.86, "Si6": 0.28, "Si7": 0.1, "Si8": 0.09, "Si9": 0.27, "Si10": 0.28, "Si11": 0.19, "Si12": 0.28, "Si13": 0.09, "Si14": 0.02, "Si15": 0.11, "Si16": 0.18, "Si17": 1.17}, "mean_basin_volumes_Å3": {"Ir": 29.1, "Ge": 22.5, "Si": 19.1, "P": 23.0}}, "structure": {"cell": {"a": 5.525, "b": 3.888, "c": 31.156, "beta": 90.78}, "sites": [["Ir", "1a", -0.0078, 0, -0.0018], ["Ge", "1a", 0.0323, 0, 0.7548], ["Ge", "1a", 0.0241, 0, 0.505], ["Ge", "1a", 0.003, 0, 0.2523], ["Ge", "1a", 0.2869, 0, 0.8197], ["Ge", "1a", 0.2458, 0, 0.1868], ["Ge", "1a", 0.2669, 0, 0.4398], ["Ge", "1a", 0.2862, 0, 0.6909], ["Ge", "1b", 0.4718, 0.5, 0.0654], ["Ge", "1b", 0.498, 0.5, 0.317], ["Ge", "1b", 0.5372, 0.5, 0.9432], ["Ge", "1b", 0.5495, 0.5, 0.8181], ["Ge", "1b", 0.7611, 0.5, 0.5049], ["Ge", "1b", 0.7412, 0.5, 0.2519], ["Si", "1a", -0.0175, 0, 0.1245], ["Si", "1a", 0.0036, 0, 0.3778], ["Si", "1a", 0.0245, 0, 0.6287], ["Si", "1a", 0.0419, 0, 0.8831], ["Si", "1a", 0.2154, 0, 0.0606], ["Si", "1a", 0.2468, 0, 0.3164], ["Si", "1a", 0.2759, 0, 0.5682], ["Si", "1b", 0.5196, 0.5, 0.5685], ["Si", "1b", 0.5185, 0.5, 0.4405], ["Si", "1b", 0.497, 0.5, 0.1881], ["Si", "1b", 0.5387, 0.5, 0.6913], ["Si", "1b", 0.7816, 0.5, 0.7538], ["Si", "1b", 0.7397, 0.5, 0.1269], ["Si", "1b", 0.7801, 0.5, 0.6293], ["Si", "1b", 0.7614, 0.5, 0.3791], ["Si", "1b", 0.7988, 0.5, 0.8816], ["Si", "1b", 0.7756, 0.5, 0.01], ["P", "1a", 0.2736, 0, 0.9442]], "relaxed_in": "r²SCAN", "starting_structure": "a calculated one from the Open Quantum Materials Database"}, "ground_state": {"method": "r²SCAN", "program": "our DFT code", "energy_above_hull_meV_per_atom": 78, "magnetic_order": "none"}, "run_times": {"this_property": ["Our DFT code, r²SCAN single point with Bader charges (32 atoms, 140 k-points): 91 s on 16 vCPUs (Intel Xeon)."]}}